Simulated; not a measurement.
{"material": "amorphous In₈₁Zn₁₉ oxide", "family": "amorphous oxide semiconductors", "design": {"base": "In", "second": "Zn", "second_percent": 19, "third": null, "third_percent": 0, "fourth": null, "fourth_percent": 0}, "nominal_atomic_percent": {"In": 33.68, "O": 58.42, "Zn": 7.9}, "method": "One cell of this glass, which learned potentials quenched from the melt and DFT then relaxed. One cell's values scatter about the glass's. Springs kept the hot anions from pairing. So fast a quench leaves more disorder than a real glass has, and the composition may really crystallise or unmix. VASP then calculated the cells in r²SCAN+rVV10 at one k-point, without spin. A cell counts as relaxed if no force is over 0.15 eV/Å. A learned potential proposes how the ions follow a strain or a field, and directions in which it slides are pinned. That can leave one cell's modulus a fifth too high. The moduli are Voigt's averages, an upper bound. Neighbours are counted within 1.32 times the cation's usual distance to its three nearest anions, and their means are over the cations. The mean bond length averages each kind of bond's median. The formation energy is from the elements' crystals and molecules, whose runs had their own cutoff and k-meshes, with no correction. The electrons' responses are plain r²SCAN's. ε∞ is from our DFT code, by perturbation theory on a 3×3×3 mesh, with the cells as VASP had relaxed them. The ions' part of κ is VASP's, with Born charges from a finite field at one k-point. The spectrum is VASP's, of independent electrons on a 3×3×3 mesh, with the empty bands raised by HSE06's shift. Tauc's line is fitted where α is 30,000 to 200,000 per cm, and no gap is given where it ends well below the cells' lowest transitions. The index is at 633 nm, from our DFT code's ε∞, with that spectrum's dispersion.", "check_against_measurements": {"summary": "Against measurements on dense films and bulk glasses of oxides and oxynitrides, this method's mean error, and its root-mean-square error in a change, were: density 1% low and 5% (45 cases); Young's modulus 18% low and 21% (29 cases); index 1% high and 3% (34 cases); dielectric constant κ 3% low and 37% (76 cases); Tauc gap 13% low and 23% (31 cases, and 1 with no value). Over amorphous materials of all sorts, they were 1% high and 2% for 50 bond lengths, and 1% high and 13% for 53 coordination numbers. No formation energy or thermal conductivity was compared. Those cases had ε∞ from VASP's finite field at one k-point, so the index and κ with our DFT code's ε∞ haven't been compared with measurements.", "properties": {"density": {"bar": "met", "least_change_taken_as_resolved": "12%"}, "Young's modulus": {"bar": "missed, with an error in a change of 21% (23% among films), against a bar of 11% and 64% for predicting no change", "least_change_taken_as_resolved": "26%"}, "refractive index": {"bar": "missed, with an error in a change of 4.1% among films, against a bar of 3.5% and 19% for predicting no change", "least_change_taken_as_resolved": "7%"}, "dielectric constant κ": {"bar": "missed, with an error in a change of 37% (45% among films), against a bar of 15% and 90% for predicting no change", "least_change_taken_as_resolved": "57%"}, "mean bond length": {"bar": "missed, with an error in a change of 2.7% among films, against a bar of 2% and 22% for predicting no change", "least_change_taken_as_resolved": "4%"}, "mean coordination number": {"bar": "missed, with an error in a change of 13% (15% among films), against a bar of 10% and 69% for predicting no change", "least_change_taken_as_resolved": "17%"}}}, "atoms_in_the_cell": {"In": 34, "O": 59, "Zn": 8}, "density_g_per_cm3": 6.865, "youngs_modulus_gpa": 110.916, "mean_coordination": 5.5, "mean_bond_length_angstrom": 2.144, "formation_energy_ev_per_atom": -1.75, "static_dielectric_constant": 16.447, "refractive_index": 2.241, "bulk_modulus_gpa": 116.769, "shear_modulus_gpa": 41.335, "electronic_dielectric_constant": 4.648, "hse06_gap_between_levels_at_gamma_ev": 1.905, "failures": [], "structure_from_the_learned_potential": {"cubic_cell_side_angstrom": 10.938, "positions_angstrom": {"In": [[2.109, 4.212, 10.01], [10.215, 1.754, 8.705], [5.004, 3.478, 8.986], [5.045, 4.446, 5.857], [7.745, 4.959, 0.533], [9.217, 8.14, 2.863], [5.402, 1.22, 5.611], [2.5, 1.924, 7.014], [3.855, 9.068, 2.821], [3.619, 0.701, 0.827], [6.484, 0.02, 2.616], [7.96, 10.221, 8.133], [4.72, 10.276, 8.701], [6.15, 6.024, 3.091], [0.793, 0.183, 3.349], [3.096, 6.419, 3.838], [0.329, 2.645, 0.781], [8.527, 10.707, 5.069], [6.539, 8.424, 0.175], [10.228, 5.041, 8.202], [1.403, 10.86, 9.997], [4.806, 3.424, 1.747], [8.661, 5.64, 4.968], [10.178, 2.411, 5.519], [6.862, 1.351, 10.538], [2.342, 3.094, 3.814], [9.761, 7.824, 10.508], [6.904, 6.633, 8.358], [10.889, 5.334, 2.412], [8.37, 2.613, 2.842], [4.071, 6.557, 0.051], [1.256, 7.598, 8.685], [5.986, 8.772, 5.468], [2.998, 9.689, 5.852]], "O": [[7.051, 3.574, 9.886], [6.798, 3.947, 2.115], [9.525, 8.94, 8.633], [0.794, 8.885, 10.399], [0.579, 6.258, 6.946], [9.617, 0.676, 6.748], [10.885, 6.314, 9.643], [1.164, 3.097, 5.848], [5.372, 9.632, 1.495], [10.51, 0.836, 10.729], [10.295, 6.746, 4.22], [2.216, 8.304, 4.367], [2.129, 1.834, 10.779], [10.66, 7.191, 1.484], [4.43, 8.617, 7.054], [6.823, 10.715, 6.39], [3.014, 3.546, 8.226], [3.345, 10.145, 10.218], [9.511, 3.891, 1.394], [2.326, 10.279, 2.007], [1.046, 0.763, 8.107], [3.906, 0.365, 7.007], [8.207, 1.246, 8.941], [4.374, 4.794, 3.345], [2.976, 7.379, 1.716], [10.58, 9.731, 2.363], [8.079, 0.977, 1.426], [6.59, 10.109, 9.722], [1.505, 5.034, 3.901], [4.702, 10.309, 4.455], [2.811, 6.319, 9.279], [5.944, 6.505, 1.058], [5.386, 5.328, 7.875], [8.69, 6.036, 7.129], [9.409, 3.31, 7.333], [6.609, 5.587, 5.107], [4.177, 4.364, 10.859], [5.317, 7.629, 9.575], [0.123, 3.501, 9.508], [6.919, 1.427, 4.088], [7.538, 9.335, 3.802], [8.187, 6.297, 2.766], [9.339, 3.837, 4.274], [1.44, 8.887, 7.1], [1.545, 0.239, 5.287], [3.411, 5.816, 5.957], [8.46, 8.944, 0.845], [9.676, 1.065, 3.966], [3.516, 2.045, 2.538], [1.394, 4.469, 1.039], [6.031, 2.847, 6.923], [8.04, 6.547, 10.135], [5.07, 1.438, 9.416], [5.536, 1.443, 1.206], [0.722, 2.184, 2.8], [3.829, 2.709, 5.373], [4.978, 7.611, 3.944], [9.945, 9.11, 5.599], [7.251, 8.262, 7.087]], "Zn": [[1.659, 4.971, 6.061], [7.615, 2.897, 7.945], [0.233, 10.394, 6.685], [0.569, 7.743, 5.408], [9.242, 7.923, 6.958], [9.487, 10.659, 1.016], [1.256, 8.494, 1.386], [3.991, 6.77, 7.686]]}}, "structure_relaxed_by_dft": {"cubic_cell_side_angstrom": 10.911, "positions_angstrom": {"In": [[2.106, 4.202, 9.989], [10.195, 1.747, 8.683], [4.997, 3.464, 8.962], [5.019, 4.445, 5.851], [7.739, 4.973, 0.556], [9.193, 8.109, 2.864], [5.397, 1.221, 5.603], [2.495, 1.916, 6.994], [3.839, 9.059, 2.807], [3.643, 0.692, 0.792], [6.466, 0.02, 2.614], [7.963, 10.208, 8.104], [4.735, 10.232, 8.672], [6.132, 5.999, 3.079], [0.812, 0.184, 3.335], [3.079, 6.412, 3.817], [0.331, 2.625, 0.782], [8.508, 10.675, 5.053], [6.525, 8.4, 0.174], [10.196, 5.018, 8.19], [1.404, 10.821, 9.973], [4.785, 3.414, 1.737], [8.636, 5.607, 4.989], [10.175, 2.392, 5.486], [6.868, 1.359, 10.519], [2.353, 3.094, 3.8], [9.738, 7.808, 10.501], [6.873, 6.622, 8.343], [10.849, 5.298, 2.417], [8.345, 2.607, 2.834], [4.042, 6.55, 0.043], [1.233, 7.581, 8.661], [5.982, 8.739, 5.445], [3.0, 9.677, 5.838]], "O": [[7.054, 3.593, 9.862], [6.773, 3.939, 2.119], [9.518, 8.914, 8.616], [0.791, 8.856, 10.378], [0.548, 6.256, 6.929], [9.58, 0.658, 6.739], [10.84, 6.291, 9.627], [1.167, 3.092, 5.832], [5.347, 9.623, 1.474], [10.486, 0.82, 10.697], [10.241, 6.718, 4.223], [2.204, 8.308, 4.343], [2.129, 1.824, 10.748], [10.63, 7.153, 1.487], [4.432, 8.593, 7.018], [6.798, 10.683, 6.376], [3.007, 3.535, 8.204], [3.344, 10.099, 10.172], [9.487, 3.865, 1.383], [2.318, 10.264, 1.976], [1.048, 0.758, 8.086], [3.908, 0.365, 6.999], [8.189, 1.256, 8.918], [4.347, 4.773, 3.347], [2.964, 7.358, 1.719], [10.566, 9.689, 2.376], [8.069, 0.97, 1.434], [6.601, 10.086, 9.703], [1.49, 5.03, 3.896], [4.698, 10.297, 4.426], [2.783, 6.303, 9.253], [5.902, 6.501, 1.056], [5.359, 5.318, 7.86], [8.646, 6.0, 7.137], [9.403, 3.301, 7.287], [6.589, 5.581, 5.097], [4.17, 4.359, 10.824], [5.281, 7.633, 9.54], [0.12, 3.492, 9.489], [6.913, 1.427, 4.088], [7.514, 9.293, 3.794], [8.167, 6.261, 2.703], [9.323, 3.83, 4.258], [1.454, 8.875, 7.087], [1.542, 0.255, 5.284], [3.385, 5.815, 5.932], [8.436, 8.926, 0.865], [9.658, 1.048, 3.944], [3.5, 2.019, 2.522], [1.394, 4.455, 1.044], [6.025, 2.847, 6.904], [7.996, 6.572, 10.128], [5.053, 1.428, 9.421], [5.546, 1.45, 1.212], [0.715, 2.193, 2.809], [3.826, 2.704, 5.362], [4.966, 7.595, 3.926], [9.918, 9.078, 5.58], [7.246, 8.24, 7.064]], "Zn": [[1.626, 4.975, 6.028], [7.612, 2.919, 7.927], [0.227, 10.359, 6.682], [0.569, 7.734, 5.378], [9.232, 7.883, 6.951], [9.477, 10.626, 1.023], [1.245, 8.472, 1.396], [3.965, 6.761, 7.662]]}}, "run_times": ["melt and quench on the learned potential PET-MAD-S 1.6, 3 runs (101 atoms): 2,633 to 3,826 s each on 16 vCPUs (Intel Xeon).", "r²SCAN response to a field in our DFT code, 4 runs (101 atoms): 28 to 34 s each on one H100."]}